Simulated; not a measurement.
{"formula": "Sr2TiSi2O8", "space_group": "P4bm", "property": "orbital make-up of the electronic states", "method": {"name": "r²SCAN, with Löwdin's projections of the states", "program": "our DFT code", "known_error": "In our tests on 61 crystals, our DFT code and VASP agreed within 0.05 eV on a centre and 1 point on a share nine times in ten, but another choice of orbitals often changes a share by 10 to 60% of itself, and typically moves a centre by 0.1 eV, or by 0.3 for an early metal's d and 0.7 for a metal's p."}, "notes": ["Our DFT code projects the states on free atoms' orbitals, made orthogonal by Löwdin's method, and our own script averages over energy, so counts and shares are approximate.", "A shell's centre is the mean energy of the middle 80% of its filled states, over all its element's atoms, and its marks are the means around their 10% and 90% points. Its count includes its share of the bonds, so a formally empty shell has one too.", "What a shell has below the lowest energy that is counted, as in the 2s bands of N, O and F, is left out, so its count can be short.", "Energies are from the valence-band top, and states are counted down to −12 eV. A shell may have gaps between its marks, so its centre is a mean and needn't be a level. Weight in a distant band can pull a mark far out, and the centre too.", "The shares of the highest filled and the lowest empty state are means over any states that are degenerate with them. Those within 0.3 eV can differ, since a flatter band nearby can outweigh that state.", "The rest of the states lies in shells that aren't named, such as most elements' outer s, or in no orbital, as between the atoms. Most metals' empty p shells aren't projected on, so their neighbours' counts and shares take in part of that weight.", "The empty d shell of Sr is projected on for the shares, and not for the counts.", "The d shell of Sr is wide enough to take in part of the neighbours' states, so its weight in the filled states can be too high.", "The remaining notes are on the crystal's structure and ground state.", "In a wide-gap oxide of Ti, V, Nb, Ta, Mo or W, the gap in r²SCAN is typically 0 to 15% below the measured edge of absorption, by our tests."], "structure": {"cell": {"a": 8.422, "c": 5.007}, "sites": [["Sr", "4c", 0.1728, 0.6728, 0], ["Ti", "2a", 0, 0, 0.4409], ["Si", "4c", 0.3706, 0.8706, 0.4674], ["O", "2a", 0, 0, 0.778], ["O", "2b", 0.5, 0, 0.3442], ["O", "4c", 0.3717, 0.8717, 0.7848], ["O", "8d", 0.0795, 0.2061, 0.3232]], "relaxed_in": "r²SCAN", "starting_structure": "a calculated one from the Materials Project"}, "values": {"filled_shells": {"Ti 3d": {"electrons_per_atom": 2.0, "centre_eV": -2.35, "lower_mark_eV": -4.6, "upper_mark_eV": -0.6}, "Si 3p": {"electrons_per_atom": 0.9, "centre_eV": -3.72, "lower_mark_eV": -5.8, "upper_mark_eV": -1.4}, "O 2p": {"electrons_per_atom": 5.1, "centre_eV": -2.01, "lower_mark_eV": -4.8, "upper_mark_eV": -0.4}}, "shares_within_0.3_eV_of_the_valence_band_top_percent": {"O 2p": 96, "Sr 4d": 1, "Ti 3d": 1, "the rest": 2}, "shares_within_0.3_eV_of_the_conduction_band_bottom_percent": {"Ti 3d": 85, "O 2p": 10, "Sr 4d": 2, "Si 3p": 1, "the rest": 2}, "shares_of_the_highest_filled_state_percent": {"O 2p": 97, "Sr 4d": 1, "the rest": 1}, "shares_of_the_lowest_empty_state_percent": {"Ti 3d": 87, "O 2p": 7, "Si 3p": 2, "Sr 4d": 1, "the rest": 3}}, "ground_state": {"method": "r²SCAN", "program": "our DFT code", "energy_above_hull_meV_per_atom": 36, "magnetic_order": "none"}, "run_times": {"this_property": ["Our DFT code, r²SCAN single point with density of states, 2 runs (26 atoms, 45 k-points, 539-point k-mesh for the density of states): 36 to 41 s each on 16 vCPUs (AMD EPYC).", "Of these, the runs added for the analysis of the shells (methods run: r²SCAN) used 9.6 vCPU-minutes.", "Of these, the runs added for the analysis of the band edges (methods run: r²SCAN) used 11 vCPU-minutes.", "A calculation may also rest on runs that weren't added for it."]}}